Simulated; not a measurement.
{"formula": "Hf0.952Cr0.048Se2", "space_group": "P-3m1", "property": "random alloy", "of": {"alloy": "Hf1-xCrxSe2", "x": 0.048}, "method": {"name": "r²SCAN+rVV10 on a special quasirandom cell of 63 atoms, at 0 K and without the entropy of mixing", "program": "The DFT code, and icet 4.0 for the arrangement", "known_error": "We have no test on such alloys, and in our tests on eight alloys of two metals, the mixing energy missed the measured or fitted one by 17 meV per atom on average, and by 48 in Cu–Au."}, "notes": ["In our tests two codes' mixing energies differed by up to 1.3 meV per atom, which here would be 0.09 eV in the interaction parameter.", "In our tests on metals, r²SCAN made strong magnets' moments 14% too large on average, and gave moments to many that have no magnetic order, which can also shift a mixing energy.", "Without a U, r²SCAN's gap in a compound with moments on an open d shell can be several times too narrow, or missing.", "The cell holds a single Cr atom, so it shows an isolated impurity and no clusters.", "The distances are means over each shared site's 6 nearest atoms.", "The formation energy is relative to hcp Hf, antiferromagnetic bcc Cr and trigonal Se."], "structure": {"cell": {"a": 3.741, "c": 6.167}, "sites": [[{"Hf": 0.952, "Cr": 0.048}, "1a", 0, 0, 0], ["Se", "2d", "1/3", "2/3", 0.2524]], "relaxed_in": "r²SCAN+rVV10", "starting_structure": "one between the relaxed HfSe2 and CrSe2, both begun in the structure of HfSe2, which is a calculated one from the Materials Project"}, "values": {"mixing_energy_meV_per_atom": 3.9, "interaction_parameter_eV_per_shared_site": 0.258, "formation_energy_eV_per_atom": -1.499, "net_spin_moment_μB_per_atom": 0.05, "mean_sizes_of_spin_moments_in_atomic_spheres_μB": {"Cr": 2.89}, "density_g_per_cm3": 7.34, "volume_Å3_per_atom": 24.91, "volume_above_vegards_law_percent": -0.2, "mean_nearest_neighbour_distances_Å": {"Hf–Se": 2.67, "Cr–Se": 2.59}}, "ground_state": {"method": "r²SCAN+rVV10", "program": "dft", "energy_above_hull_meV_per_atom": 6}, "notes_on_the_results": {"notes": ["The cell has no gap in r²SCAN+rVV10, so HSE06 wasn't run.", "By a learned potential, CrSe2 would distort in this structure and gain 10 meV per atom. Its energy and volume leave that out, while the alloy's cell was free to distort, so the mixing energy may be too low, and the departure from Vegard's law may be the distortion's.", "The mixing energy takes the end members on the cell's own k-points, and would be 3.7 meV per atom with them on their usual meshes. In our tests on small cells of metals, the k-points left errors of up to 4 meV per atom in the mixing energy.", "The cell's spins were started in the ferromagnetic order that was found for CrSe2. No other start was tried, so a lower state may exist, and a real alloy's spins may be disordered. The mixing energy is taken from each end member's own lowest state, which for HfSe2 has no moments.", "One atom has most of the cell's spin, so the net moment is an isolated impurity's, and tells of no order.", "The structure is the supercell's average, in HfSe2's symmetry, and the atoms lie up to 0.08 Å from its sites. A learned potential took the relaxation's first steps, and DFT finished it."]}, "run_times": {"this_property": ["r²SCAN+rVV10 single point, 3 runs (3 atoms): from 4 s (196 k-points) to 5 s (600 k-points) on 4 vCPUs, summing to 14 s.", "r²SCAN+rVV10 relaxation, 2 runs (3 atoms): 11 s (288 k-points, 7 steps) and 17 s (600 k-points, 3 steps) on 4 vCPUs (Intel Xeon).", "r²SCAN+rVV10 single point with band energies, 3 runs (3 atoms, 320 k-points): from 6 s (bands at 30 k-points) to 12 s (bands at 207 k-points) on 4 vCPUs, summing to 26 s.", "r²SCAN+rVV10+SOC single point with band energies (3 atoms, 196 k-points, bands at 10 k-points): 5 s on 4 vCPUs (AMD EPYC).", "r²SCAN+rVV10+SOC single point with band energies (3 atoms, 196 k-points, with a search for the band edges over many further k-points): 3 s on 16 vCPUs (AMD EPYC).", "The learned potential PET-OMat, first guess at the structure, which DFT may not use (3 atoms): 9 s on 4 vCPUs (AMD EPYC).", "r²SCAN+rVV10 single point, 8 runs: from 3 s (3 atoms, 196 k-points, spin-polarised) to 34 s (3 atoms, 1,680 k-points) on 4 vCPUs (AMD EPYC), summing to 85 s.", "r²SCAN+rVV10 single point, 6 runs (spin-polarised, light settings): from 6 s to 30 s (both of those: 6 atoms, 300 k-points) on 16 vCPUs (Intel Xeon), summing to 1.7 min.", "r²SCAN+rVV10 single point (63 atoms, 80 k-points, spin-polarised): 8.2 min on 32 vCPUs (AMD EPYC).", "r²SCAN+rVV10 relaxation, 6 runs (spin-polarised): from 4 s (3 atoms, 847 k-points, 7 steps) to 34 s (12 atoms, 900 k-points, 4 steps) on 16 vCPUs, summing to 97 s.", "r²SCAN+rVV10 relaxation (63 atoms, 36 k-points, spin-polarised, 7 steps): 13 min on 32 vCPUs (Intel Xeon).", "r²SCAN+rVV10 single point with band energies (3 atoms, 3,600 k-points, bands at 348 k-points, spin-polarised): 18 s on 16 vCPUs (Intel Xeon).", "The learned potential PET-OMat, relaxations of the shaken end members, with the choice of their supercell (63 atoms): 63 s on 4 vCPUs (Intel Xeon).", "icet and the learned potential PET-OMat, search for a special quasirandom structure, and its relaxation to start DFT from (63 atoms): 24 s on 4 vCPUs (AMD EPYC).", "Together these used 12 vCPU-hours.", "Of these, the runs added for a random alloy's supercell (methods run: r²SCAN+rVV10, a learned potential) used 12 vCPU-hours.", "A calculation may also rest on runs that weren't added for it.", "Its runs, timed or not, include those on its pure end members."]}}